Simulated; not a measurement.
{"formula": "SrF2", "space_group": "Fm-3m", "property": "the optical frequencies, with the atoms that move in each", "method": {"name": "lattice dynamics at Γ, starting from the crystal as relaxed in LAK", "program": "VASP 6.6.1", "run_in": "LAK", "as_run": ["VASP calculated the vibrations at Γ from displacements in LAK, for the relaxed crystal."], "in_general": "The harmonic frequencies at the zone centre of the primitive cell are calculated in the ground state's own method and magnetic order, for a metal or an insulator. They leave out the longitudinal shift, anharmonicity and the rest of the zone, so they can't show that a crystal is stable. Against 15 or more crystals' measurements, r²SCAN's and HSE06's highest frequency was typically 2 or 3% off, more if soft. Our DFT code gives the force constants, or VASP the forces on displaced atoms, from which our own scripts take them. The scripts impose the crystal's symmetry and the acoustic sum rule, and find the modes."}, "notes": ["VASP calculated the vibrations at Γ from displacements in LAK, for the relaxed crystal."], "structure": {"cell": {"a": 5.814}, "sites": [["Sr", "4a", 0, 0, 0], ["F", "8c", 0.25, 0.25, 0.25]], "relaxed_in": "LAK", "starting_structure": "a measured one from the Crystallography Open Database"}, "values": {"lowest_optical_vibration_at_Γ_in_cm⁻¹": 240, "highest_vibration_at_Γ_without_the_longitudinal_shift_in_cm⁻¹": 297}, "notes_on_the_results": {"notes": ["Optical vibrations at Γ in cm⁻¹, each with the element that has the largest share of its kinetic energy: 240 (×3, 70% F), 297 (×3, 100% F). In a polar crystal these are the transverse frequencies.", "Each element's frequency in cm⁻¹, if one of its atoms moved in every primitive cell, all in step, with the other atoms held, as a root mean square over sites and directions: Sr 132 and F 253. The root mean square of all the frequencies at Γ, with the three acoustic ones as zero, is 220 cm⁻¹."]}, "run_times": {"this_calculation": ["VASP, LAK forces in one displaced cell for Γ phonons, 2 runs (3 atoms, 6×6×6 k-mesh): 80 to 82 s each on 16 vCPUs (AMD EPYC)."]}}